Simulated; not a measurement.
{"formula": "CuAlO2", "space_group": "R-3m", "property": "point defect", "of": {"defect": "interstitial Cu"}, "method": {"name": "HSE06 supercell at one k-point, with the atoms held where r²SCAN left them after a search in PBEsol, and corrected for its size", "program": "VASP 6.6.1, with our DFT code for the band gap and the permittivities, and pydefect 0.10.1 for the correction", "known_error": "This sort of defect wasn't checked systematically, but donors' levels deeper than 0.1 eV were 0.3 eV from measured ones on average, and anion vacancies' 0.5 eV."}, "notes": ["Charges from +3 to −1 were calculated, in a supercell of 80 atoms whose images lie 9.9 Å apart. There, at one mean-value k-point, away from Γ, VASP relaxed eleven defect structures with PBEsol, and then, with r²SCAN, the best at each charge that the defect held. A relaxation stops, often at its first step in the second functional, once it is predicted to gain under 4 meV more in the first or 8 meV in the second, and that gain is counted. One that runs out of steps may have up to 50 meV left. The size correction (after Kumagai and Oba) uses a static permittivity of 6.7 to 10.2 by axis.", "Where Cu has a partly filled d or f shell, its levels are less sure, since its structures and spins are r²SCAN's, and a hybrid too can misplace such a shell.", "Only its likeliest places were calculated, so a lower one may have been missed. Only the nearest neighbours are listed, so longer bonds may be left out.", "The remaining notes are on the crystal's structure and ground state.", "r²SCAN puts Cu's and Ag's filled d levels too high, so such a compound's gap is typically 0.8 to 1.5 eV too narrow, and can close."], "caution": "Some of these results are doubtful; see the notes after them.", "structure": {"cell": {"a": 2.845, "c": 16.943}, "sites": [["Cu", "3a", 0, 0, 0], ["Al", "3b", 0, 0, 0.5], ["O", "6c", 0, 0, 0.1098]], "relaxed_in": "r²SCAN", "starting_structure": "a calculated one from the Materials Project"}, "values": {"host_band_gap_eV": 3.48, "stable_charges": null, "transition_levels": [{"charges": "+1/-1", "above_valence_band_eV": null, "below_conduction_band_eV": null}]}, "ground_state": {"method": "r²SCAN", "program": "our DFT code", "energy_above_hull_meV_per_atom": 0, "magnetic_order": "none"}, "notes_on_the_results": {"notes": ["VASP then ran HSE06 on two of the defect's structures and on the perfect cell, with the atoms held. Those are the states that were stable in r²SCAN or might become so, and the hybrid hasn't tested any other charge. The valence-band top is the perfect cell's highest level, moved by r²SCAN's step from its k-point to the true top, and the gap of 3.5 eV is HSE06's by our DFT code.", "As the Fermi level rises through the gap, the defect's charge seems to go from +1 to −1. (+1/−1) isn't settled: at a charge of 0, the search for a trapped electron found only one that has at most a quarter of its orbital on any one atom, and whose depth this method can't give. Whatever that state's energy, the charges +1 and −1 cross 2.96 eV above the valence-band top and 0.52 eV below the conduction-band bottom, so the donor level is at least that deep. The charge of −1 may not be stable at all, since the state at a charge of 0 may lie lower.", "Counting from the valence-band top, the study from r²SCAN's energies, in the same gap, has (+1/−1) unsettled at 2.90 eV. Not all of that study's levels are settled.", "At a charge of +1, it has 3 O at 2.15 Å and 3 Cu at 2.22 Å. At a charge of −1, it has 1 O at 1.97 Å and 3 Cu at 2.18 to 2.40 Å, and one Cu atom has moved 1.1 Å away from it.", "HSE06 often makes so wide a gap too narrow, by a few tenths of an eV or, in the widest, by over 2 eV, so levels may lie further from one edge or both than is given, and one just inside the true gap may be missed."]}, "run_times": {"this_property": ["Our DFT code, r²SCAN single point (4 atoms, 256 k-points): 4 s on 4 vCPUs (Intel Xeon).", "Our DFT code, HSE06 single point with band energies (4 atoms, 256 k-points, bands at 5 k-points): 23 s on 16 vCPUs (AMD EPYC).", "Our DFT code, r²SCAN single point with band energies (4 atoms, 500 k-points, bands at 4 k-points): 5 s on 4 vCPUs (AMD EPYC).", "Our DFT code, r²SCAN DFPT Γ-point phonons, permittivity and Born charges with their ground state (4 atoms, 400 k-points, further k-points of its own for the field's response): 13 s on 4 vCPUs (AMD EPYC).", "pydefect, finite-size charge corrections, 17 runs: 2 to 3 s each on 4 vCPUs, summing to 36 s.", "Its runs, timed or not, include those on the perfect crystal, and the semilocal search for the defect's structures."]}}